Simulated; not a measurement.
{"formula": "K4CdNp3O12", "space_group": "Im-3m", "property": "orbital make-up of the electronic states", "method": {"name": "r²SCAN+U (U = 1 eV on Np), with Löwdin's projections of the states", "program": "dft", "known_error": "We haven't tested it with a U on an f shell, and without a U another choice of orbitals often changes a share by 10 to 60% of itself, and typically moves a centre by 0.1 eV, or by 0.3 for an early metal's d and 0.7 for a metal's p."}, "notes": ["The DFT code projects the states on free atoms' orbitals, made orthogonal by Löwdin's method, and our own script averages over energy, so counts and shares are approximate.", "A shell's centre is the mean energy of the middle 80% of its filled states, over all its element's atoms, and its marks are the means around their 10% and 90% points. Its count includes its share of the bonds, so a formally empty shell has one too.", "What a shell has below the lowest energy that is counted, as in the 2s bands of N, O and F, is left out, so its count can be short.", "In our tests against measurement (in arXiv:1505.05245 and arXiv:2007.11150), r²SCAN put the d states of Zn and Cd 1.6 to 3.2 eV too high.", "Energies are from the valence-band top, and states are counted down to −12 eV, or −17 for K 3p and Cd 4d. A shell may have gaps between its marks, so its centre is a mean and needn't be a level. Weight in a distant band can pull a mark far out, and the centre too.", "The U lowers the filled states of the shell that it acts on and raises the empty ones, so these figures depend on its size.", "In reality the 5f states of Np are much changed by spin–orbit coupling and by correlation, which are left out, so their figures are only a rough guide.", "The shares of the highest filled and the lowest empty state are means over any states that are degenerate with them. Those within 0.3 eV can differ, since a flatter band nearby can outweigh that state.", "The rest of the states lies in shells that aren't named, such as most elements' outer s, or in no orbital, as between the atoms. Most metals' empty p shells aren't projected on, so their neighbours' counts and shares take in part of that weight.", "The d shell of Np is wide enough to take in part of the neighbours' states, so its weight in the filled states can be too high.", "The remaining notes are on the crystal's structure and ground state.", "The ground state's moments on neptunium are the spins alone, without the orbital moments that spin–orbit coupling brings. The real moments on neptunium, and their order, may be quite different, or they may vanish.", "With spin–orbit coupling a gap in r²SCAN+U is usually too narrow, so it needn't be nearer the real one than the gap without.", "r²SCAN+U can choose the wrong magnetic order, or give one to a crystal that really has none."], "caution": "The crystal's structure or ground state is in some doubt; see the notes after the results.", "structure": {"cell": {"a": 8.503}, "sites": [["K", "8c", 0.25, 0.25, 0.25], ["Cd", "2a", 0, 0, 0], ["Np", "6b", 0, 0.5, 0.5], ["O", "12d", 0.25, 0, 0.5], ["O", "12e", 0.2723, 0, 0]], "relaxed_in": "r²SCAN+U (U = 1 eV on Np)", "starting_structure": "a calculated one from the Alexandria database"}, "values": {"filled_shells": {"K 3p": {"electrons_per_atom": 6.0, "centre_eV": -11.85, "lower_mark_eV": -11.9, "upper_mark_eV": -11.8}, "Cd 4d": {"electrons_per_atom": 9.9, "centre_eV": -6.72, "lower_mark_eV": -6.9, "upper_mark_eV": -5.6}, "Np 6d": {"electrons_per_atom": 1.7, "centre_eV": -3.18, "lower_mark_eV": -4.6, "upper_mark_eV": -2.0}, "Np 5f": {"electrons_per_atom": 3.6, "centre_eV": -1.46, "lower_mark_eV": -2.9, "upper_mark_eV": -0.3}, "O 2p": {"electrons_per_atom": 4.7, "centre_eV": -2.11, "lower_mark_eV": -3.7, "upper_mark_eV": -0.6}}, "shares_within_0.3_eV_of_the_valence_band_top_percent": {"O 2p": 70, "Np 5f": 20, "Cd 4d": 2, "the rest": 8}, "shares_within_0.3_eV_of_the_conduction_band_bottom_percent": {"Np 5f": 91, "O 2p": 6, "Np 6d": 1, "the rest": 2}, "shares_of_the_highest_filled_state_percent": {"O 2p": 68, "Np 5f": 20, "Cd 4d": 3, "Np 6d": 1, "the rest": 8}, "shares_of_the_lowest_empty_state_percent": {"Np 5f": 96, "O 2p": 1, "the rest": 2}}, "ground_state": {"method": "r²SCAN+U", "program": "dft", "energy_above_hull_meV_per_atom": 0, "magnetic_order": "antiferromagnetic"}, "notes_on_the_results": {"notes": ["The highest energy at which K 3p holds most of the states is −11.77 eV, and the next band begins 4.70 eV above that.", "The remaining notes are on the crystal's structure and ground state.", "The electrons with a U may settle in several states, and this is the lowest that a search found in this cell.", "The ground state's band edges weren't searched for again with spin–orbit coupling, so its gap with that may be too wide."]}, "run_times": {"this_property": ["r²SCAN+U single point with density of states (40 atoms, 3×3×3 k-mesh, 7×7×7 k-mesh for the density of states, spin-polarised): 24 s on 16 vCPUs (AMD EPYC)."]}}